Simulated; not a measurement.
{"formula": "V4WMo3", "space_group": "Pmmm", "property": "surface energy and work function", "of": {"face": "(0 1 1)", "terminations": ["VMo, with VMo at 0.96 Å and VW at 1.93 Å beneath it as cut", "VMo, with VW at 0.97 Å beneath it as cut"]}, "method": {"name": "r²SCAN on a slab", "program": "dft", "known_error": "In our r²SCAN tests, work functions were 0.2 eV too low on average and up to 0.7 (37 faces of 16 crystals), and five elements' mean surface energies within 21% of measurement; compounds' are untested."}, "notes": ["The surface stress is rough: in our test on one face of a metal, it went from 0.8 to 1.9 N/m with the mesh and the thickness.", "The cut breaks 33.8 V–Mo (2.64 to 2.65 Å), 13.5 V–V (3.05 to 3.07 Å), 6.8 Mo–Mo (3.06 Å), 6.8 V–W (2.65 Å) and 6.8 W–Mo (3.05 Å) bonds per nm², for the two new faces together.", "The slab's two sides differ, so its energy and stress are their means, and any pair of numbers is in the order of the terminations.", "The slab is bare and stoichiometric. A learned potential (PET-OMat) chose its cut and starting positions, from which r²SCAN relaxed it, with its middle held. A reconstruction may have been missed, and no other thickness was tried.", "The values leave out spin–orbit coupling."], "structure": {"cell": {"a": 3.062, "b": 4.326, "c": 8.646}, "sites": [["V", "1a", 0, 0, 0], ["V", "1c", 0, 0, 0.5], ["V", "2r", 0, 0.5, 0.2512], ["W", "1f", 0.5, 0.5, 0], ["Mo", "1h", 0.5, 0.5, 0.5], ["Mo", "2s", 0.5, 0, 0.2494]], "relaxed_in": "r²SCAN", "starting_structure": "a calculated one from the Alexandria database", "slab": {"atoms": 24, "thickness_A": 11.6, "surface_cell": {"a": 3.06, "b": 9.67, "gamma": 90.0}}}, "values": {"mean_surface_energy_J_per_m2": 3.25, "work_function_eV": [3.83, 3.87], "mean_tensile_surface_stress_averaged_over_directions_N_per_m": 2.7, "outer_atoms_move_out_from_slab_middle_A": [{"Mo": -0.18, "V": -0.2}, {"Mo": -0.18, "V": -0.21}]}, "ground_state": {"method": "r²SCAN", "program": "dft", "energy_above_hull_meV_per_atom": 3, "magnetic_order": "none"}, "notes_on_the_results": {"notes": ["Another cut of this face gives 3.3 J/m², as the mean of its two sides."]}, "run_times": {"this_property": ["The learned potential PET-OMat, first guess at the structure, which DFT may not use (8 atoms): 8 s on 4 vCPUs (AMD EPYC).", "The learned potential PET-OMat, screening and relaxations of candidate slabs, 3 runs (at most 112 atoms): from 19 s (1 face) to 2.3 min (12 faces) on 16 vCPUs (AMD EPYC), summing to 3.3 min.", "r²SCAN relaxation in a fixed cell, 4 runs (cell with vacuum): from 35 s (16 atoms, 108 k-points, 5 steps) to 97 s (24 atoms, 48 k-points, 6 steps) on 16 vCPUs (Intel Xeon), summing to 4.6 min.", "r²SCAN single point, 7 runs: from 23 s (8 atoms, 1,872 k-points) to 69 s (24 atoms, 108 k-points, cell with vacuum) on 16 vCPUs (Intel Xeon), summing to 5.7 min.", "Together these used 3.6 vCPU-hours.", "These runs were for 4 cuts of its faces together."]}}